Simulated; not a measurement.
{"series": "A metal's adatom takes a ligand from the terrace and desorbs (the metal and its face: Mo on Mo(110); the element that it takes: O; its other ligands, which are O atoms: 0; the atoms of that element on the cell's terrace: 9)", "what_changes": "the atoms of that element that it already has", "about": "These values are gathered from the members' own records, and the series may have further members that aren't given here. A pair of members is compared in the methods that have both. The methods disagree on it if two put it in opposite orders, each by more than any stated margin, and it's otherwise too close to tell if one is within that margin. Signs are counted likewise. A percentage is null where the mean size is within the margin. Agreement between methods doesn't show that they're right.", "quantities": [{"quantity": "the barrier to the ligand's uptake, from the lowest earlier minimum, in eV"}, {"quantity": "the reaction energy of the ligand's uptake, to the lowest adsorbed product found, in eV", "methods_and_checks": ["Plane-wave PAW DFT on slabs in the DFT code, with no zero-point terms. A learned potential proposed the structures, r²SCAN+rVV10 converged them, and any other method is a single point on those. This sort of step hasn't been checked against measurements. In a related check of 14 measured bonds of H, O, Cl and I atoms to metals, r²SCAN+rVV10 overbound by a mean 12% (28% in the four with a halogen), where RPBE erred by 5%. RPBE has no dispersion term, so can put a state that dispersion binds, as it does a large adsorbed molecule, far too high. The methods' agreement is therefore also counted without it."], "agreement": {"margin": 0.03, "all methods but RPBE": {"on_each_pair's_order": {"agree": 1, "disagree": 0}}, "all methods": {"on_each_pair's_order": {"agree": 1, "disagree": 0}}, "rev-vdW-DF2 against r²SCAN+rVV10": {"on_each_pair's_order": {"agree": 1, "disagree": 0}, "mean_difference": -0.025, "mean_absolute_difference_as_percent_of_the_mean_size": 28.0}, "RPBE against r²SCAN+rVV10": {"on_each_pair's_order": {"agree": 1, "disagree": 0}, "mean_difference": -0.075, "mean_absolute_difference_as_percent_of_the_mean_size": 60.0}}}, {"quantity": "the desorption energy of the lowest adsorbed product found, in eV", "methods_and_checks": ["Plane-wave PAW DFT on slabs in the DFT code, with no zero-point terms. A learned potential proposed the structures, r²SCAN+rVV10 converged them, and any other method is a single point on those. This sort of step hasn't been checked against measurements. In a related check of 14 measured bonds of H, O, Cl and I atoms to metals, r²SCAN+rVV10 overbound by a mean 12% (28% in the four with a halogen), where RPBE erred by 5%. RPBE has no dispersion term, so can put a state that dispersion binds, as it does a large adsorbed molecule, far too high. The methods' agreement is therefore also counted without it."], "agreement": {"margin": 0.03, "all methods but RPBE": {"on_each_pair's_order": {"agree": 0, "disagree": 1}}, "all methods": {"on_each_pair's_order": {"agree": 0, "disagree": 1}}, "rev-vdW-DF2 against r²SCAN+rVV10": {"on_each_pair's_order": {"agree": 0, "disagree": 1}, "mean_difference": -0.365, "mean_absolute_difference_as_percent_of_the_mean_size": 7.0}, "RPBE against r²SCAN+rVV10": {"on_each_pair's_order": {"agree": 0, "disagree": 1}, "mean_difference": -2.1, "mean_absolute_difference_as_percent_of_the_mean_size": 40.2}}}, {"quantity": "the reaction energy, to the product in the gas, in eV", "methods_and_checks": ["Plane-wave PAW DFT on slabs in the DFT code, with no zero-point terms. A learned potential proposed the structures, r²SCAN+rVV10 converged them, and any other method is a single point on those. This sort of step hasn't been checked against measurements. In a related check of 14 measured bonds of H, O, Cl and I atoms to metals, r²SCAN+rVV10 overbound by a mean 12% (28% in the four with a halogen), where RPBE erred by 5%. RPBE has no dispersion term, so can put a state that dispersion binds, as it does a large adsorbed molecule, far too high. The methods' agreement is therefore also counted without it."], "agreement": {"margin": 0.03, "all methods but RPBE": {"on_each_pair's_order": {"agree": 1, "disagree": 0}}, "all methods": {"on_each_pair's_order": {"agree": 0, "disagree": 1}}, "rev-vdW-DF2 against r²SCAN+rVV10": {"on_each_pair's_order": {"agree": 1, "disagree": 0}, "mean_difference": -0.39, "mean_absolute_difference_as_percent_of_the_mean_size": 7.4}, "RPBE against r²SCAN+rVV10": {"on_each_pair's_order": {"agree": 0, "disagree": 1}, "mean_difference": -2.17, "mean_absolute_difference_as_percent_of_the_mean_size": 41.4}}}]}